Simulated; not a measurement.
{"formula": "C14H18CdO12S2", "space_group": "P-1", "property": "Seebeck coefficient against doping and temperature", "of": {"carriers": "holes"}, "method": {"name": "Boltzmann equation at a constant relaxation time, on HSE06's bands with spin–orbit coupling, as our own script fitted them to its levels and r²SCAN's", "program": "The DFT code and BoltzTraP2 26.3.1", "known_error": "In our only tests with gaps over 1 eV in r²SCAN, on three oxides and TiCoSb, whose gaps reach 2.2 eV, it fell short of all 14 measured coefficients, typically by a third. Our checks add no k-points between the lines that a note describes, so a value can occasionally be off by several times what they show, above all where many bands cross near an edge, as in a supercell."}, "notes": ["Each mass is that of one parabolic band with as many holes and the same conductivity or Seebeck coefficient.", "The values without an axis are for grains of all orientations side by side. In so low a symmetry the axes are the conductivity's principal ones, which are found anew at each doping and temperature.", "While one sign of carrier conducts, the coefficient depends on how the relaxation time changes with energy, and not on its length. The second set of values has scattering in proportion to the density of states, which in doped crystals missed measurements by more, nearly always falling short, and sometimes had the wrong sign.", "The highest power factor is sought among the dopings of 10¹⁷ to 10²¹ per cm³ that give the coefficient the carriers' own sign, and leave the Fermi level within 0.5 eV of the gap.", "Doping only moves the Fermi level in the static crystal's bands, which is crude at 10²¹ per cm³. Phonon drag and polarons are left out, and whether the crystal can be so doped or so heated isn't calculated.", "The remaining notes are on the crystal's structure and ground state.", "The gap in r²SCAN+rVV10 is typically 20 to 30% too narrow, by our tests."], "caution": "Some of these results are doubtful; see the notes after them.", "values": {"net_doping_per_cm3": [1e+18, 1e+19, 1e+20, 1e+21], "seebeck_coefficient_microvolt_per_K": {"300 K": [689, 491, 294, 106], "600 K": [742, 543, 345, 144], "900 K": [761, 563, 364, 160]}, "seebeck_coefficient_with_scattering_by_density_of_states_microvolt_per_K": {"300 K": [645, 447, 250, 68], "600 K": [711, 513, 314, 117], "900 K": [743, 544, 346, 145]}, "seebeck_coefficient_by_axis_microvolt_per_K": {"best conducting": {"300 K": [690, 492, 295, 105], "600 K": [741, 543, 344, 143], "900 K": [761, 562, 364, 160]}, "second": {"300 K": [683, 485, 287, 98], "600 K": [734, 536, 337, 136], "900 K": [755, 556, 358, 154]}, "third": {"300 K": [696, 497, 301, 122], "600 K": [754, 556, 358, 158], "900 K": [772, 573, 374, 170]}}, "conductivity_over_relaxation_time_1e18_per_ohm_m_s": {"300 K": [0.0053, 0.053, 0.52, 4.3], "600 K": [0.0034, 0.034, 0.34, 2.8], "900 K": [0.0024, 0.024, 0.23, 2.0]}, "conductivity_over_relaxation_time_by_axis_1e18_per_ohm_m_s": {"best conducting": {"300 K": [0.009, 0.089, 0.88, 7.4], "600 K": [0.0058, 0.058, 0.57, 4.8], "900 K": [0.004, 0.04, 0.4, 3.4]}, "second": {"300 K": [0.0044, 0.044, 0.43, 3.4], "600 K": [0.0027, 0.027, 0.26, 2.2], "900 K": [0.0018, 0.018, 0.18, 1.5]}, "third": {"300 K": [0.0024, 0.024, 0.24, 2.0], "600 K": [0.0017, 0.017, 0.17, 1.5], "900 K": [0.0013, 0.013, 0.13, 1.1]}}, "fermi_level_below_the_valence_band_top_eV": {"300 K": [-0.15, -0.09, -0.03, 0.05], "600 K": [-0.36, -0.24, -0.12, 0.02], "900 K": [-0.58, -0.4, -0.22, -0.03]}, "conductivity_mass_in_electron_masses": {"300 K": [5.4, 5.4, 5.5, 6.6], "600 K": [8.2, 8.3, 8.4, 9.9], "900 K": [12, 12, 12, 14]}, "seebeck_mass_in_electron_masses": {"300 K": [4.6, 4.5, 4.5, 3.8], "600 K": [3.4, 3.4, 3.4, 2.9], "900 K": [2.7, 2.7, 2.6, 2.2]}, "highest_power_factor_over_relaxation_time_1e10_W_per_m_K2_s": {"300 K": 6.2, "600 K": 6.6, "900 K": 5.5}, "doping_at_that_power_factor_per_cm3": {"300 K": 4e+20, "600 K": 6e+20, "900 K": 6e+20}, "seebeck_coefficient_at_that_power_factor_microvolt_per_K": {"300 K": 178, "600 K": 195, "900 K": 202}, "gap_of_these_bands_eV": 3.68}, "structure": {"cell": {"a": 5.673, "b": 6.899, "c": 11.709, "alpha": 94.99, "beta": 89.2, "gamma": 106.85}, "sites": [["Cd", "1a", 0, 0, 0], ["H", "2i", 0.0337, 0.6289, 0.8833], ["H", "2i", 0.0848, 0.7133, 0.2976], ["H", "2i", 0.1431, 0.2954, 0.1964], ["H", "2i", 0.1183, 0.6381, 0.5005], ["H", "2i", 0.0992, 0.1422, 0.5154], ["H", "2i", 0.1279, 0.0455, 0.7134], ["H", "2i", 0.3304, 0.4155, 0.9018], ["H", "2i", 0.3564, 0.6023, 0.7581], ["H", "2i", 0.4269, 0.646, 0.9443], ["C", "2i", 0.2625, 0.7465, 0.3397], ["C", "2i", 0.2816, 0.7023, 0.4519], ["C", "2i", 0.2759, 0.1697, 0.557], ["C", "2i", 0.2928, 0.1196, 0.6678], ["C", "2i", 0.4596, 0.2933, 0.3748], ["C", "2i", 0.4753, 0.8369, 0.2812], ["C", "2i", 0.5124, 0.745, 0.5042], ["O", "2i", 0.0842, 0.2924, 0.1178], ["O", "2i", 0.1902, 0.8342, 0.1103], ["O", "2i", 0.2572, 0.2486, 0.3271], ["O", "2i", 0.3307, 0.6243, 0.6754], ["O", "2i", 0.319, 0.5506, 0.8875], ["O", "2i", 0.3828, 0.1798, 0.9305], ["S", "2i", 0.4583, 0.9294, 0.1438]], "relaxed_in": "r²SCAN+rVV10", "starting_structure": "a measured one from the Crystallography Open Database"}, "ground_state": {"method": "r²SCAN+rVV10", "program": "dft", "energy_above_hull_meV_per_atom": 162, "magnetic_order": "none"}, "notes_on_the_results": {"notes": ["The holes are so heavy that they may hop rather than move in bands, which the calculation assumes.", "The bands are r²SCAN's, corrected by a fit to HSE06's own levels at 37 k-points. Near the edges the fit misses a point that is left out of it by about 6 meV, on average.", "The bands have a gap of 3.68 eV.", "Within 0.3 eV of their top, the valence bands have maxima at the zone-boundary point k = (0.5, −0.5, 0.5) (one valley) and at the zone-boundary point k = (0.5, −0.5, 0) (one valley, 0.07 eV lower). Here k is in the reciprocal axes of the conventional cell. Valleys with a barrier of under 15 meV between them count as one. Where two bands cross, the interpolation can make the crossing look like a valley.", "The sums count the calculated bands' states within 1.2 eV of the band edges, with BoltzTraP2's limit on the Fermi function's argument (fd._FD_XMAX) set to 60. For the second set, our script finds the mean squared velocity at each energy in bins of 0.005 meV, on up to eight randomly shifted k-meshes.", "BoltzTraP2 interpolated the bands from 1,179 k-points that symmetry leaves distinct, and misses further points near the edges by about 1 meV. The crystal's lattice planes lie up to 11.7 Å apart, so each k-point near a band edge was put on a line of 16 across the zone, at right angles to those planes. As a check, the sums were repeated with lines of half as many, and with a Fourier series that is smoother from one line to the next, each time with other random shifts. That changes the given tables of Seebeck coefficients and conductivities by 2% or less, with a coefficient's size taken as at least 86 μV/K and at most 500.", "The remaining notes are on the crystal's structure and ground state.", "Its volume ends 7% smaller than in the measured structure from which it began. The calculation leaves out thermal and zero-point expansion."]}, "run_times": {"this_property": ["r²SCAN single point, 2 runs (47 atoms): 11 s (24 k-points) and 21 s (100 k-points) on 16 vCPUs (AMD EPYC).", "r²SCAN single point with band energies, 3 runs (47 atoms, 24 k-points): from 13 s (bands at 15 k-points) to 15 s (bands at 60 k-points) on 16 vCPUs (AMD EPYC), summing to 43 s.", "r²SCAN+SOC single point with band energies, 5 runs (47 atoms, 24 k-points): from 32 s (bands at 7 k-points) to 1.7 min (bands at 81 k-points) on 16 vCPUs (Intel Xeon), summing to 5.3 min.", "Gaussian-process model of a hybrid's correction to the bands, 3 runs: 1 s each on 4 vCPUs (AMD EPYC), summing to 3 s.", "HSE06+SOC single point with band energies, 4 runs (47 atoms, 12 k-points, light settings): from 1.9 min (bands at 6 k-points) to 2.5 min (bands at 9 k-points) on 32 vCPUs (Intel Xeon), summing to 8.5 min.", "r²SCAN+SOC single point with band energies, 12 runs (47 atoms, 24 k-points): from 69 s to 7.8 min (both of those: bands at 82 k-points) on 16 vCPUs (Intel Xeon), summing to 36 min.", "BoltzTraP2, band interpolation and Boltzmann transport, 3 runs (47 atoms, 7 bands): from 9 s (591 irreducible k-points) to 22 s (1,179 irreducible k-points) on 4 vCPUs (AMD EPYC), summing to 53 s.", "BoltzTraP2, band interpolation and search for valleys (47 atoms, 7 bands, 199 irreducible k-points): 2 s on 4 vCPUs (AMD EPYC).", "Together these used 16 vCPU-hours."]}}